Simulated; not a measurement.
{"film": "amorphous In₂O₃", "defect": "one added H", "series": "Added H atoms in amorphous In₂O₃, from site to site", "method": "Plane-wave PAW DFT in our DFT code, at the one k-point (¼, ¼, ¼) and at the film's own fixed lattice. r²SCAN found the structures, with the middle of a smooth cutoff at 330 eV in the searches and then at 540 eV. HSE06, DD-PBE0 and HISS are single points at those structures, at 510 eV. DD-PBE0 has 1/ε∞ = 0.243 of exact exchange, by the film's calculated ε∞, and HISS is a double range-separated hybrid. An even number of electrons was relaxed without spin, and then tested for a lower magnetic state in r²SCAN, but in the hybrids only at saddles with a narrow gap. \"HSE06, relaxed\" is no single point, but has each structure converged again in HSE06. At each charge DFT relaxed starting structures about the site, and for a full shell that stayed there a learned potential proposed more. The lowest form at the site was taken, which needn't be the lowest in the cell. Where hops were searched, it then settled, step by step, into any lower minimum that it reaches with its electrons kept, either over less than 0.2 eV or, if that minimum is no hop away, by a way no higher than its lowest hop. Values are for the settled form unless they say otherwise. H was searched throughout one sphere, of radius 3.5 Å about an O, so its forms lie at different places. At +1 it's a hydroxyl. At −1 it was searched as H⁻ on metal, and separately as a hydroxyl beside two electrons that metals trap within 4.2 Å of the H, and a level takes the lower of those in each method unless it says otherwise. That second search mostly began by drawing two metals together as the O between them made way. It had no learned potential, hops or settling, so how fast its form arises is unknown, and charge 0 wasn't started from it. A formation energy has the Fermi level at the conduction edge, counts O from ½O₂ and H from ½H₂ at rest, and has Kumagai and Oba's correction for a charge's images. A level (q/q′) is the Fermi level at which those charges tie. Levels are counted from the same method's conduction edge in the perfect cell, with its atoms at rest, so a negative one is in the gap and a positive one in the band. That edge is at Γ, from a 2×2×2 mesh. Electrons that spread over more than a quarter of the atoms are the band's, and give no value. Atoms' shares and charges, lengths and harmonic wavenumbers are r²SCAN's. A free energy adds the ideal gas and three modes for each atom that comes or goes, and no other change in the film's vibrations or edges. To see whether the glass itself had relaxed, each full shell's form was undone, with any missing O put back in the best of up to 25 holes. A form one hop away wasn't, and may include such a gain. It's the end of one of the lowest few hops, and others may end lower. In, Ga and Zn count as bonded to O within 2.65, 2.35 and 2.5 Å, and to H within 2.45, 2.2 and 2.25. A bond to O is broken or made if it passes that by 0.15 Å on both sides. Coordinates are in Å from the O, the vacant site, the H or the middle of two H.", "film's_making": "The film is modelled by 7 cubic, periodic and stoichiometric cells of 180 atoms, with no surface and no hydrogen of their own. A learned potential cooled each from a melt, at 30 K/ps from 1,900 to 700 K, at no pressure. Most compositions were cooled more slowly, but those like this one then tend to crystallise. 5 more of this film's cells were dropped for beginning to crystallise. r²SCAN relaxed the cells to zero pressure, though a cube keeps a shear stress of about 1 GPa, and aged them: it put a vacancy (neutral, and +2) or a proton at each O, or a hydride beside each metal atom, relaxed, undid that and relaxed again, and kept any form that was over 0.04 eV lower with no O–O or metal–metal bond. A wider search can still find lower ones. A sputtered or ALD film isn't made so, and its structure may differ.", "known_errors": "At 34 sites r²SCAN's search was repeated with twice the effort and another seed. Of their 60 forms, 49 kept their energy within 0.05 eV. Seven came out lower, by up to 0.4 eV (about 30% of r²SCAN's gap), and four higher, by up to 0.75. Forms in five compositions were relaxed again in cells eight times as large, in r²SCAN at the lower cutoff and with no new search. Some bare vacancies then gave their electrons to the band, and fell by 0.4 to 1.5 eV (30% of r²SCAN's gap or more), so the small cell can hold forms that a film wouldn't. They were all three neutral ones whose filled level lay within 0.3 eV of the conduction edge, three of 13 from there to 0.7, and seven of nine at +1 within 0.6, but none of 13 deeper forms. With electrons kept at the defect, 39 levels moved by 0.05 eV (root mean square; 4% of that gap), and 81 formation energies by 0.06, but 20 others, in which more than five atoms move over 0.5 Å, by 0.18 (15%). At the same structures, 16 r²SCAN levels differed in VASP by 0.04 eV, and 40 formation energies by 0.07 (root mean squares; 3 and 5% of the gap). From each method's conduction edge, 29 levels lay on average 0.57 eV higher in r²SCAN than in the RPA with G₀W₀'s edge, and 0.40 higher in HSE06 (19 and 14% of G₀W₀'s gap). DD-PBE0's and HISS's differed from the RPA's by 2 and 5% of it (root mean squares), though their gaps are 17% wider. Those tests were made before the hydroxyl was searched at −1. With about twice the starts its energy stayed within 0.05 eV at 17 of 24 sites, fell at six, by up to 0.3 eV (about 25% of r²SCAN's gap), and rose at one, by 0.4. A site then also starts from the whole cell's other minima, which lowered about one in eight, by a median of 0.3 eV and up to 1.2. Others may be missed by as much. In cells eight times as large, 20 forms with two electrons trapped beside one H were relaxed again too. Five of the nine whose filled level lay over r²SCAN's conduction edge or within 0.3 eV of it gave them to the band, but none of 11 deeper ones. With their electrons kept, their levels moved by 0.05 eV (root mean square; 3% of r²SCAN's gap). With the hydroxyl, 13 r²SCAN levels differed in VASP by 0.02 eV (2% of the gap), and 11 lay on average 0.57 eV over the RPA's, HSE06's 0.36 over, DD-PBE0's 0.04 under and HISS's 0.06 over (19, 12, 1 and 2% of G₀W₀'s gap). The correction for images puts its whole charge at the H, which by a model of two point charges lowers its level by about 0.02 eV.", "lab_check": "We found no measured thermodynamic level or formation energy of this defect in an amorphous film, so those and their trends with composition are unchecked. r²SCAN and HSE06 make H a shallow donor in crystalline ZnO, In₂O₃ and β-Ga₂O₃, as H or muonium is observed to be, while DD-PBE0 and HISS put its (+1/−1) level 0.3 eV under β-Ga₂O₃'s conduction edge. In dense amorphous InGaZnO₄ each method makes the lowest H⁺ stabler than the lowest H⁻ up to the conduction edge, in all eight cells, and in HSE06 no neutral atom was stable at any of 58 sites, as measured carriers and muons imply. A hydroxyl beside two trapped electrons, which was searched after that check, is stabler than the cell's lowest H⁺ at the edge in one of them in DD-PBE0 and HISS, and in none in r²SCAN or HSE06. With no bar set, H⁻'s filled level there (at the 50 or so sites where it stood out from the valence band) was on average 27% shallower in HSE06 than a measured state that grows with H but may be OH's, and 3 to 6% deeper in HISS and DD-PBE0. Five of hydrogen's harmonic wavenumbers in crystalline ZnO and In₂O₃ were 5.3% from measured ones in r²SCAN (root mean square, with the stretches' anharmonicity taken out), which just misses our bar of 5%. HSE06's gap of amorphous InGaZnO₄ is 21% under measured ones, and DD-PBE0's and HISS's are 8 to 9% over.", "cell": {"atoms": "In72 O108", "side_Å": 13.45, "film's_density_g/cm³": 6.77}, "site": "cell 6, site 162, an O that was chosen at random, apart from its cell's others", "cell's_gap_eV": {"r²SCAN": 0.92, "HSE06": 1.88, "DD-PBE0": 2.5, "HISS": 2.83, "HSE06, relaxed": 1.95}, "calculated_static_permittivity_in_the_correction": 15.9, "charges": [{"charge": "+1", "starting_structures": "56, of which 12 went to another place or bonding", "hydrogen_is": "a hydroxyl", "hydrogen": [{"nearest_O_Å": 0.985, "next_O_Å": 1.78, "between_those_O_Å": 2.53, "nearest_O's_metals": "In at 2.22 Å (6 O), In at 2.25 Å (6 O), In at 2.27 Å (6 O)", "Bader_charge_e": 0.61}], "from_the_chosen_site_Å": 4.26, "film's_change": {"furthest_move": "O by 0.49 Å", "bonds_made": "1 In–O"}, "atoms_within_3.5_Å_xyz": "H 0.00 0.00 0.00; O -0.37 -0.81 -0.42; O -0.26 1.72 -0.40; In -1.83 0.60 -1.43; In 1.24 -1.98 -1.40; In -0.99 -2.30 1.16; In 1.21 1.94 -1.86; O -1.63 -0.69 2.42; O 1.59 -0.05 -2.61; O 0.52 -3.31 0.06; O -3.42 0.09 -0.15", "H's_wavenumbers_cm⁻¹": [3374, 998, 922], "formation_energy_eV": {"r²SCAN": -1.71, "HSE06": -1.55, "DD-PBE0": -1.28, "HISS": -1.15, "HSE06, relaxed": -1.51}, "of_which_the_images'_correction_in_r²SCAN_eV": 0.1, "to_add_for_a_free_energy_eV": {"for its H, against 0.05 bar of H₂": {"100 °C": 0.45, "250 °C": 0.57}}}, {"charge": "0", "searched_without": "any start from the hydroxyl beside trapped electrons, which with one electron may be a form too, and the lowest", "starting_structures": "2, of which 2 gave electrons to the conduction band", "no_form": "r²SCAN found none here, and the hybrids weren't tried."}, {"charge": "−1", "searched_as": "H⁻ on metal", "starting_structures": "45, of which 5 went to another place or bonding and 17 gave electrons to the conduction band", "hydrogen_is": "H on metal", "hydrogen": [{"nearest_O_Å": 2.456, "its_metals": "In at 1.90 Å (5 O), In at 1.96 Å (4 O)", "Bader_charge_e": -0.42}], "from_the_chosen_site_Å": 3.27, "film's_change": {"furthest_move": "O by 0.49 Å", "bonds_broken": "1 In–O", "bonds_made": "1 In–O"}, "atoms_within_3.5_Å_xyz": "H 0.00 0.00 0.00; In 1.59 0.97 0.40; In -1.16 1.02 -1.20; O -0.70 -0.75 -2.23; O 0.07 2.51 -0.16; O 0.31 -2.36 0.92; O 0.90 0.37 2.40; O 2.10 0.37 -1.64; In 1.30 -1.52 -2.10; O -2.24 -0.74 1.79; O -2.68 1.76 0.01; In -1.78 -2.60 1.04; In 1.76 -1.65 2.41; O 3.23 -0.45 1.14", "H's_wavenumbers_cm⁻¹": [1290, 1105, 696], "highest_filled_Kohn–Sham_level_with_over_8%_on_H,_where_near_or_over_the_valence_edge_eV": {"r²SCAN": -0.66, "HSE06": -1.4, "DD-PBE0": -2.01, "HISS": -2.14}, "formation_energy_eV": {"r²SCAN": 1.68, "HSE06": 1.57, "DD-PBE0": 1.29, "HISS": 1.23}, "of_which_the_images'_correction_in_r²SCAN_eV": 0.1, "a_lower_form_one_hop_away": {"hop": "H moves among the metals", "barrier_in_r²SCAN_eV": 0.79, "formation_energy_eV": {"r²SCAN": 1.51, "HSE06": 1.31, "DD-PBE0": 1.03, "HISS": 0.81, "HSE06, relaxed": 1.29}}, "to_add_for_a_free_energy_eV": {"for its H, against 0.05 bar of H₂": {"100 °C": 0.31, "250 °C": 0.43}}}, {"charge": "−1", "searched_as": "a hydroxyl beside two trapped electrons", "starting_structures": "89, of which 72 gave electrons to the conduction band, 7 trapped their charge elsewhere in the film and 2 went to another place or bonding, but the structure given came from a search of the whole cell, whose runs are in that one's record", "hydrogen_is": "a hydroxyl", "hydrogen": [{"nearest_O_Å": 0.988, "next_O_Å": 1.75, "between_those_O_Å": 2.71, "nearest_O's_metals": "In at 2.21 Å (5 O), In at 2.30 Å (5 O), In at 2.37 Å (6 O)", "Bader_charge_e": 0.59}], "trapped_electrons": {"of_the_highest_filled_level": "In with 3 O has 21% (and gains 0.72 e), In with 5 O has 12% (and gains 0.34 e)", "closest_of_those_metals": "In–In at 3.00 Å, against 3.89 in the perfect film"}, "from_the_chosen_site_Å": 3.31, "film's_change": {"furthest_move": "O by 2.00 Å", "move_over_0.5_Å": "4 O and 1 In", "bonds_broken": "5 In–O", "bonds_made": "4 In–O"}, "atoms_within_3.5_Å_xyz": "H 0.00 0.00 0.00; O 0.05 0.98 0.11; O -0.45 -1.62 -0.48; In -1.53 -0.25 -1.76; In -1.46 -1.60 1.41; In 2.01 1.16 1.30; O 2.56 -0.70 0.54; O -2.74 -0.28 -0.01; O -1.65 0.25 2.41; In -1.01 2.30 1.52; In 1.45 -2.59 0.21; O 2.40 1.81 -0.63; In 0.47 2.70 -1.47; O -0.73 1.45 -2.67; O 0.34 -2.57 2.07; In 2.96 -0.04 -1.63; O 0.71 1.92 2.75", "H's_wavenumbers_cm⁻¹": [3200, 1071, 825], "trapped_electrons'_Kohn–Sham_level_eV": {"r²SCAN": -0.43, "HSE06": -0.96, "DD-PBE0": -1.56, "HISS": -1.5, "HSE06, relaxed": -1.01}, "formation_energy_eV": {"r²SCAN": 0.93, "HSE06": 0.65, "DD-PBE0": 0.37, "HISS": 0.3, "HSE06, relaxed": 0.61}, "of_which_the_images'_correction_in_r²SCAN_eV": 0.05, "to_add_for_a_free_energy_eV": {"for its H, against 0.05 bar of H₂": {"100 °C": 0.43}}}], "level_(+1/−1)_from_the_conduction_edge_eV": {"r²SCAN": 1.32, "HSE06": 1.1, "DD-PBE0": 0.83, "HISS": 0.73, "HSE06, relaxed": 1.06}, "that_level_with_each_form_at_−1_eV": {"searched as H⁻ on metal": {"r²SCAN": 1.7, "HSE06": 1.56, "DD-PBE0": 1.29, "HISS": 1.19}, "searched as a hydroxyl beside two trapped electrons": {"r²SCAN": 1.32, "HSE06": 1.1, "DD-PBE0": 0.83, "HISS": 0.73, "HSE06, relaxed": 1.06}}, "that_level_with_the_lower_forms_one_hop_away_eV": {"r²SCAN": 1.32, "HSE06": 1.1, "DD-PBE0": 0.83, "HISS": 0.73, "HSE06, relaxed": 1.06}, "stable_charge_at_the_conduction_edge,_before_any_hop": {"r²SCAN": "+1", "HSE06": "+1", "DD-PBE0": "+1", "HISS": "+1", "HSE06, relaxed": "+1"}, "those_methods_agree_on_it": true, "notes": ["At charge +1, it settled outside the places or the bonding that were searched, and the values are for where it went.", "In the first form at −1, relaxing in HSE06 led to another structure, with a move of 0.7 Å, so that has no value.", "In the second form at −1, the film doesn't go back once the defect is undone, but in r²SCAN stays 0.52 eV over where it began."], "note_on_the_runs": "A run of rough relaxations has up to four, with the time of all and the steps of the longest.", "run_times": ["rough r²SCAN relaxations of a search, in our DFT code, 33 runs (180 to 181 atoms): 38 to 647 s each on 8 vCPUs (AMD EPYC, Intel Xeon).", "relaxations with a learned potential, and not DFT, 2 runs (181 atoms): 10 to 11 s each on one shared H100.", "r²SCAN relaxation and single point, in our DFT code, 6 runs (180 to 181 atoms): 296 to 423 s each on 8 vCPUs (AMD EPYC, Intel Xeon).", "single points in HSE06, DD-PBE0, HISS, with the search for lower states, in our DFT code, 3 runs (180 to 181 atoms): 45 to 58 s each on one H200.", "HSE06 relaxation and single point, in our DFT code, 3 runs (180 to 181 atoms): 21 to 27 s each on one H200.", "r²SCAN force constants by finite differences, in our DFT code, 3 runs (181 atoms): 440 to 1,547 s each on 8 vCPUs (AMD EPYC, Intel Xeon).", "the molecule H₂ in each method, in our DFT code (2 atoms): 69 s on one H200.", "rough r²SCAN relaxations of a search, in our DFT code, 25 runs (180 to 181 atoms): 176 to 1,683 s each on 4 vCPUs (AMD EPYC, Intel Xeon).", "single points in HSE06, DD-PBE0, HISS, with the search for lower states, in our DFT code (181 atoms): 49 s on one H100.", "HSE06 relaxation and single point, in our DFT code (181 atoms): 31 s on one H100.", "r²SCAN relaxation and single point, in our DFT code (180 atoms): 14 s on one H200.", "single points in r²SCAN, HSE06, DD-PBE0, HISS, with the search for lower states, in our DFT code (180 atoms): 143 s on one H200.", "single points in HSE06, with the search for lower states, in our DFT code (180 atoms): 47 s on one H200."]}